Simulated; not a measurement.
{"formula": "MnRhSe4", "space_group": "P2/m", "property": "magnetic ground state among collinear orders", "method": {"name": "r²SCAN+rVV10", "program": "dft", "known_error": "On metals of V to Ni other than oxides and halides in our tests, it told rightly whether a magnet has a net moment or is an antiferromagnet in 82 of 96, made strong magnets' net moments 14% too large on average, and gave moments to 13 of 22 that have no magnetic order. Its competing phases and elements may have used any of our builds. Put on one zero, their energies agreed within 0.13 meV per atom in nine of ten, but about one magnetic run in fifty ended in another state."}, "notes": ["The moments are spins alone, and a site's is that within a sphere whose radius is about 0.4 of its atom's shortest bond.", "A label such as Se1 counts that element's sites, in the structure's order.", "Plain r²SCAN's moments in the antiferromagnetic metals that we tested were about right where the measured ones are large, but 1 to 2 μB too high where those are about 2 μB or less. Plain r²SCAN also gives moments, small or large, to many metals that have no magnetic order.", "Without a U, r²SCAN+rVV10 can turn an insulating sulfide or selenide with moments into a metal, as r²SCAN did GaV₄S₈ in our tests, though most such metals had no gap in HSE06 either."], "caution": "Some of these results are doubtful; see the notes after them.", "values": {"magnetic_order": "antiferromagnetic", "kind_of_order_is_decided_in_this_method": true, "net_moment_μB_per_formula_unit": 0.0, "site_moments_μB": {"Mn": [3.25, -3.25], "Se1": [0.07, -0.07], "Se2": [0.12, -0.12]}, "list_of_orders": [{"order": "the ground state's order (spins opposed in none of the Mn–Mn pairs at 3.65 Å, none at 5.31 Å and all at 6.18 Å)", "energy_meV_per_magnetic_atom": -7.1}, {"order": "parallel spins", "energy_meV_per_magnetic_atom": 0}, {"order": "spins opposed in none of the Mn–Mn pairs at 3.65 Å, all at 5.31 Å and all at 6.18 Å", "energy_meV_per_magnetic_atom": 1.9}, {"order": "spins opposed in none of the Mn–Mn pairs at 3.65 Å, all at 5.31 Å and none at 6.18 Å", "energy_meV_per_magnetic_atom": 6.9}, {"order": "spins opposed in all of the Mn–Mn pairs at 3.65 Å, all at 5.31 Å and none at 6.18 Å", "energy_meV_per_magnetic_atom": 37}]}, "structure": {"cell": {"a": 5.287, "b": 3.647, "c": 6.198, "beta": 90.08}, "sites": [["Mn", "1a", 0, 0, 0], ["Rh", "1f", 0, 0.5, 0.5], ["Se", "2m", 0.2552, 0, 0.6623], ["Se", "2n", 0.2531, 0.5, 0.1631]], "relaxed_in": "r²SCAN+rVV10", "starting_structure": "a calculated one from the Alexandria database"}, "ground_state": {"method": "r²SCAN+rVV10", "program": "dft", "energy_above_hull_meV_per_atom": 52}, "notes_on_the_results": {"notes": ["By their coarse meshes of k-points, the list's energies can be several meV off.", "Spins are parallel out to 5.29 Å, and opposed in all of the Mn–Mn pairs at 6.20 Å and in none at 6.42 Å. The spins form alternating (001) layers, 6.2 Å apart.", "This is the lowest state found from ten collinear starts. The list's distances and energies, per Mn, are from rougher runs with fewer k-points, on the structure relaxed from parallel spins. With the two compared states relaxed and with the full k-points, this state lies 8.3 meV per Mn below parallel spins. The list leaves out further states, from +16.1 up."]}}